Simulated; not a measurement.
{"formula": "Zr2MnGa8", "space_group": "P4/mmm", "property": "magnetocrystalline anisotropy and orbital moments", "method": {"name": "r²SCAN with spin–orbit coupling, in the projected form, by second variation, summed by tetrahedra", "program": "dft", "known_error": "On 20 ferromagnetic metals in our tests, given their measured structures and orders, it had the measured easy direction for 16 and the anisotropy constant within a factor of two for 10, but another order can reverse its sign. r²SCAN has no unique form for spins that can tilt. On 60 random magnets with small cells, in the DFT code but with smearing, older PAW data and coarser k-meshes, the spin–orbit part in its multicollinear form, which we trust less, differed from the projected form's by a median of 21%, and had the other sign for 6. In the projected form, second variation came within 10% of self-consistent runs for 56 of the 58 of those that had both."}, "notes": ["In the calculated order, spins are opposed in all of the Mn–Mn pairs at 4.10 Å and in none at 5.80 Å. The real crystal's pattern can be another.", "The anisotropy is for 0 K, and includes the dipolar energy. We haven't tested the orbital moments against measurements.", "The remaining notes are on the crystal's structure and ground state.", "r²SCAN can give a metal moments that are too large, or that the real one lacks, and can choose the wrong order."], "structure": {"cell": {"a": 4.101, "c": 10.958}, "sites": [["Zr", "2g", 0, 0, 0.3162], ["Mn", "1a", 0, 0, 0], ["Ga", "2e", 0, 0.5, 0.5], ["Ga", "2h", 0.5, 0.5, 0.3101], ["Ga", "4i", 0, 0.5, 0.1246]], "relaxed_in": "r²SCAN", "starting_structure": "a calculated one, made by putting other elements into a structure from the Materials Project or the Crystallography Open Database and relaxing it with the learned potential PET-OMat"}, "values": {"anisotropy_constant_MJ_per_m3": -0.32, "anisotropy_energy_meV_per_magnetic_atom": -0.37, "easy_plane_at_right_angles_to": "c", "direction_is_clear_of_the_k_point_error": true, "orbital_moments_μB": {"spins along c": {"Zr": 0.0, "Mn": 0.018}, "spins along a": {"Zr": 0.005, "Mn": 0.028}}}, "ground_state": {"method": "r²SCAN", "program": "dft", "energy_above_hull_meV_per_atom": 35, "magnetic_order": "antiferromagnetic"}, "notes_on_the_results": {"notes": ["Spin–orbit coupling is added to the collinear state by second variation. In r²SCAN the spin moments within atomic spheres are Mn ±2.53 μB.", "The spins lie in the plane at right angles to c. Along c they cost 0.368 meV per magnetic atom more, so K = −0.320 MJ/m³, to within about 0.010 from the k-points and how they are summed.", "In meV per magnetic atom, the energy along a less that along c is made of −0.367 from spin–orbit coupling in second variation with smearing, −0.011 from removing the smearing and +0.010 from the dipolar fields between the atoms (without a sample's shape). Half the change in each element's spin–orbit energy is Zr −0.090, Mn −0.117, Ga −0.160. That splits what two elements cause together equally between them, and would add up to the first part if second order were exact.", "Orbital moments are means over a site's atoms, projected on orthogonalised (Löwdin) atomic orbitals, in second variation, and positive where parallel to the atom's spin.", "The dipolar part is summed over the spin density of the run without spin–orbit coupling. It leaves out each atom's field on itself, taking an atom to be all the points that lie nearest to it. With touching spheres as the atoms, it would be +0.012 meV per magnetic atom, in place of +0.010.", "In its projected form, r²SCAN sees the spin density only along the direction that is being tested, so a tilt of the spins away from that direction has no exchange field.", "The finest k-mesh has 1,176 points. The directions' energies are summed on it by tetrahedra, which have no smearing but converge more slowly with the k-mesh. The density, the spin and orbital moments and the elements' shares have a Gaussian smearing of 0.1 eV. The PAW data and the cutoff, of 528 eV, are the defaults of the DFT code.", "The remaining notes are on the crystal's structure and ground state.", "Against the structure on which the magnetic orders were first compared, the lowest one's relaxation shifts atoms by up to 0.04 Å."]}, "run_times": {"this_property": ["r²SCAN single point (22 atoms, 147 k-points, spin-polarised): 41 s on 8 vCPUs (Intel Xeon).", "NumPy and SciPy, dipolar sum over the spin density: 18 s on 8 vCPUs (Intel Xeon).", "r²SCAN single point with force-theorem magnetic anisotropy, continued from the converged state (22 atoms, 147 k-points, 1,176-point k-mesh for the non-self-consistent bands, spin-polarised): 11 min on 8 vCPUs (Intel Xeon).", "Together these used 95 vCPU-minutes."]}}